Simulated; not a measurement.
{"fragment": "SiHCl2", "formula": "SiHCl2", "covered_by": "Cl*, 7 in the cell, or 7.2 a nm²", "face": "CsCl-type RuSi(110)", "about": "Part of a network of reactions for the thermal atomic layer deposition of RuSi on itself. The slab was cut from the crystal at rev-vdW-DF2's lattice (a = 2.931 Å), and is 6.3 Å thick, with its lowest 50% of atoms held and Ru and Si outermost. In rev-vdW-DF2 it had the lowest surface energy of 8 endings of 5 low-index faces that aren't polar, each in its smallest cell, at chemical potentials midway between those of the film's equilibria with its two neighbouring solids. In rev-vdW-DF2's tests of this slab with Cl, CO and an adatom, a finer k-mesh than the energies' moved an energy of adsorption by up to 0.03 eV (1.5%), a wider cell (where the site was the same) by 0.02 eV (1.1%), and more held layers by 0.04 eV (2.2%), where the percentages are of those energies' mean size. The film is taken to be this form of the crystal, though it may grow in another, or be amorphous.", "method": "Plane-wave PAW DFT in our DFT code. rev-vdW-DF2 made the structures and vibrations, from starts that learned potentials proposed, and r²SCAN+rVV10, optB88-vdW and RPBE are single points on those structures. optB88-vdW is close kin to rev-vdW-DF2, so their agreement shows little. RPBE has no dispersion, so it binds large fragments too weakly, to the slab and to each other. A star marks what is adsorbed. Energies are electronic, with no zero-point energy unless they say so. PET-MAD ran with D3 dispersion. The slab is Ru32Si32, with its lowest 32 atoms held, in a cell of 0.97 nm² by 22.5 Å, with a dipole correction. Its k-mesh is 2×2 shifted for structures and 3×3 for energies, which are extrapolated from a Gaussian smearing of 0.2 eV. Each energy had a search for lower electronic states. rev-vdW-DF2's also tested for a magnet, and the other methods have spin only where it found one. In a bond or a structure the slab's atoms are marked (s) and the layer's (l), and z is from the slab's highest atom under the layer alone. Atoms count as bonded within 1.22 times the sum of their covalent radii plus 0.1 Å, and hollows of different stacking aren't told apart. Wavenumbers are with the slab held still, so by the reduced mass the stretch of a bond to one of its atoms is too low, by up to about half where that atom is much the lighter. The layer is held still too, so the stretch of a heavy atom's bond to one of its light atoms can be several times too low. The layer's copies are spectators, and whatever the equation names is added to them. Every structure has that same count, which stay whole on the slab but are arranged anew, and its energy is taken against the layer alone, as its own search arranged it, which needn't be the lowest way. What is added can squeeze the spectators into the rest of a small cell, which can cost more than on a wide face at this coverage. Only a metal atom that is added, bare or in a complex, may bond to spectators, and not if one of its ligands is their like. Any other bond to one counts as another species, and so as another step. Whether such a layer would form, or last at a process's temperature, isn't tested here.", "the_layer_alone_in_rev-vdW-DF2": {"copies_by_their_bonds": {"Cl to 1 Ru and 1 Si": 4, "Cl to 1 Ru": 1, "Cl to 2 Ru and 1 Si": 1, "Cl to 1 Si": 1}}, "known_errors": ["Against 9 binding energies of H, O and small molecules on Ru, Rh and Ir, derived from measurements, the mean absolute error was 0.33 eV (29% of the mean size) in rev-vdW-DF2, 0.49 (43%) in r²SCAN+rVV10, 0.33 (29%) in optB88-vdW and 0.29 (25%) in RPBE. In rev-vdW-DF2, all of them were too strong. RPBE's error is mostly that of NH₃ and two alkanes, which it binds too weakly or not at all. In rev-vdW-DF2, 7 differences between them of over 0.2 eV (0.61 on average) were 25% off, and 100% had the right sign. So rev-vdW-DF2 missed our pass mark (0.2 eV and 25%, with differences under 50% off and 85% right in sign). Trends between faces are barely tested. No measured case had a halogen, a precursor or a large ligand, or was on Mo or a compound.", "That check is of clean faces. Among spectators only two values were checked, water's binding among O on Ru and CO's barrier to burning among O on Rh (with 0.44 of a layer, against the measured 0.5), and the mean absolute error was 0.18 eV (20% of the mean size) in rev-vdW-DF2, 0.33 (37%) in r²SCAN+rVV10, 0.18 (21%) in optB88-vdW and 0.27 (30%) in RPBE. These are too few for a pass.", "A lower arrangement may exist. A fragment that is no step's reactant has seldom had such a start.", "Of 161 random states and tops on covered faces, a search twice as long from another seed found one lower by over 0.1 eV for 29 (18%), by 1.12 eV at most, and only a higher one for 25. It found one for 1 of the 2 that had none.", "In 14 random cases with no spin in the narrower cells, VASP's r²SCAN+rVV10 gave the saddles' heights over their two ends within 0.008 eV of this program's on average (1.0% of their mean size), and 0.04 eV at worst."], "search": "The learned potential PET-MAD relaxed 128 starts, and then 64 changes to the lowest. Some were set aside, as it bonded to a spectator (32 starts); a spectator rose out of contact with the slab (8 starts); it broke up (1 start). Another learned potential relaxed the lowest again. DFT relaxed 5 of the proposed structures.", "reaction": "2 HCl(g) + SiH4(g) → SiHCl2* + 2.5 H2(g)", "its_energy_eV": {"covered": {"rev-vdW-DF2": -2.12, "r²SCAN+rVV10": -2.15, "optB88-vdW": -2.12, "RPBE": -0.5, "range": "1.65 eV, 96% of their mean size (0.03 eV without RPBE)", "signs": "agree"}, "clean": {"rev-vdW-DF2": -3.1, "r²SCAN+rVV10": -3.28, "optB88-vdW": -3.05, "RPBE": -2.16}}, "rise_from_the_clean_face_eV": {"rev-vdW-DF2": 0.99, "r²SCAN+rVV10": 1.13, "optB88-vdW": 0.94, "RPBE": 1.66, "range": "0.72 eV, 61% of their mean size (0.19 eV without RPBE)", "signs": "agree"}, "in_rev-vdW-DF2": {"bonded": "Si to 2 Ru; H to 1 Ru", "bonded_on_the_clean_face": "Si to 2 Ru; H to 1 Ru", "bonds_to_the_slab_Å": {"Si2–Ru(s)": [2.4, 2.63], "H3–Ru(s)": [1.75]}, "own_bonds_Å": {"Cl1–Si2": 2.06, "Si2–H3": 1.7, "Si2–Cl4": 2.08}, "bader_charge_e": 0.06, "bader_charges_e": {"Cl1": -0.7, "Si2": 1.9, "H3": -0.43, "Cl4": -0.71}, "work_function_eV": {"the_layer_alone": 5.92, "with_it": 6.03}, "wavenumbers_cm-1": "69 117 122 132 138 216 254 493 520 563 1153 1526", "to_the_nearest_spectators_Å": ["H3–Cl(l) 3.00", "Cl1–Cl(l) 3.19", "Cl1–Cl(l) 3.21"], "structure_Å": "Cl1 0.00 0.00 2.89; Si2 1.09 -0.97 1.43; H3 2.10 0.37 1.14; Cl4 2.32 -2.16 2.62; Ru(s) 2.00 0.45 -0.60; Ru(s) 0.33 -1.87 -0.67; Cl(l) 3.69 2.82 1.79; Cl(l) -0.03 2.85 1.46; Cl(l) -2.39 -2.04 2.19"}, "doubts": ["Some of these results are doubtful; see the notes after them."], "notes_on_the_results": {"doubts": ["In rev-vdW-DF2 1 of 5 starts of SiHCl2* didn't stay as they were. The lowest of those bonded to a spectator, or changed or pushed off one, 0.12 eV above the given state."]}, "run_times": ["a search for a fragment's layers with the learned potential PET-MAD (80 atoms): 1,948 s on 16 vCPUs (AMD EPYC).", "anneals by molecular dynamics, and relaxations with a learned potential, and not DFT (71 atoms): 162 s on one shared H100.", "relaxations with a learned potential, and not DFT, 2 runs (71 to 75 atoms): 2 s each on one shared H100.", "rev-vdW-DF2 relaxation of a slab in our DFT code, 10 runs (71 to 75 atoms): 51 to 130 s each on 16 vCPUs (AMD EPYC, Intel Xeon).", "rev-vdW-DF2 single point on a slab in our DFT code, with a search for lower electronic states, 3 runs (71 to 75 atoms): 15 to 252 s each on 16 vCPUs (AMD EPYC, Intel Xeon).", "a search for a fragment's poses with the learned potential PET-MAD (68 atoms): 302 s on 16 vCPUs (AMD EPYC).", "a search for a fragment's poses among spectators with the learned potential PET-MAD (75 atoms): 372 s on 16 vCPUs (Intel Xeon).", "r²SCAN+rVV10 single point on a slab in our DFT code, with a search for lower electronic states, 2 runs (71 to 75 atoms): 106 to 156 s each on 16 vCPUs (AMD EPYC, Intel Xeon).", "optB88-vdW single point on a slab in our DFT code, with a search for lower electronic states, 2 runs (71 to 75 atoms): 42 to 48 s each on 16 vCPUs (AMD EPYC, Intel Xeon).", "RPBE single point on a slab in our DFT code, with a search for lower electronic states, 2 runs (71 to 75 atoms): 29 to 32 s each on 16 vCPUs (AMD EPYC).", "rev-vdW-DF2 force constants of an adsorbate by finite differences in our DFT code (75 atoms): 325 s on 16 vCPUs (AMD EPYC)."]}